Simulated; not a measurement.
{"formula": "Cs2Ag2PbF6", "space_group": "C2/m", "property": "Bader charges", "method": {"name": "r²SCAN, with Bader's analysis of the density", "program": "our DFT code", "known_error": "In our tests on over 100 crystals, our DFT code's and VASP's mean charges of an element differed by 0.01 e in the median, and by about 0.3 e at most, in perchlorates, where our DFT code's match a calculation with all the electrons."}, "notes": ["A Bader charge is not an oxidation state: in a salt it's usually smaller, and in an alloy it also counts how the atoms share the space.", "Our own script averages the atoms' charges, and gives any maximum of the density on a bond between two like atoms of a non-metal or metalloid to those atoms.", "The values leave out spin–orbit coupling.", "The remaining notes are on the crystal's structure and ground state.", "r²SCAN puts Cu's and Ag's filled d levels too high, so such a compound's gap is typically 1 to 2 eV too narrow, and can close.", "With spin–orbit coupling a gap in r²SCAN is usually too narrow, so it needn't be nearer the real one than the gap without."], "values": {"mean_charges_e": {"Cs": 0.9, "Ag": 0.69, "Pb": 1.59, "F": -0.8}, "mean_basin_volumes_Å3": {"Cs": 34.6, "Ag": 21.9, "Pb": 22.0, "F": 16.4}}, "structure": {"cell": {"a": 12.384, "b": 6.399, "c": 6.635, "beta": 117.23}, "sites": [["Cs", "4i", 0.2317, 0, 0.6801], ["Ag", "4i", 0.4162, 0, 0.2736], ["Pb", "2a", 0, 0, 0], ["F", "4i", 0.2195, 0, 0.1306], ["F", "8j", 0.0544, 0.2559, 0.3033]], "relaxed_in": "r²SCAN", "starting_structure": "a calculated one from the Alexandria database"}, "ground_state": {"method": "r²SCAN", "program": "our DFT code", "energy_above_hull_meV_per_atom": 69, "magnetic_order": "none"}, "run_times": {"this_property": ["Our DFT code, r²SCAN single point with Bader charges (11 atoms, 180 k-points): 38 s on 4 vCPUs (Intel Xeon)."]}}